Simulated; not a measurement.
{"formula": "CaLu1.5Al0.5O4", "space_group": "Pnma", "property": "random alloy", "of": {"alloy": "Ca(Lu1-xAlx)2O4", "x": 0.25}, "method": {"name": "r²SCAN on a special quasirandom cell of 112 atoms, at 0 K and without the entropy of mixing; the gap is HSE06's without spin–orbit coupling, self-consistent on one k-point, plus what a dense mesh adds in the end members, and with degenerate band edges averaged", "program": "The DFT code, and icet 4.0 for the arrangement", "known_error": "In our tests on crystals other than halides to which it gave 4 to 6 eV, HSE06 missed 14 measured band gaps by 0.4 eV on average, nearly always too narrow, and 28 edges of absorption by as much, either way; in 15 alloys, mostly of tetrahedral semiconductors, its bowing was 0.2 eV off on average."}, "notes": ["The distances are means over each shared site's 6 nearest atoms.", "Al is spread evenly over 2 kinds of site, though real atoms may prefer one.", "The formation energy is relative to fcc Ca, hcp Lu (ferromagnetic in r²SCAN, unlike the real metal; the moments lower that metal by about 25 meV per Lu atom), fcc Al and O₂ molecules."], "structure": {"cell": {"a": 9.541, "b": 3.202, "c": 11.238}, "sites": [["Ca", "4c", 0.2459, 0.25, 0.1481], [{"Lu": 0.75, "Al": 0.25}, "4c", 0.0768, 0.25, 0.8884], [{"Lu": 0.75, "Al": 0.25}, "4c", 0.0751, 0.25, 0.388], ["O", "4c", 0.0788, 0.25, 0.5767], ["O", "4c", 0.2877, 0.25, 0.8272], ["O", "4c", 0.3747, 0.25, 0.5225], ["O", "4c", 0.4854, 0.25, 0.2831]], "relaxed_in": "r²SCAN", "starting_structure": "one between the relaxed CaLu2O4 and CaAl2O4, both begun in the structure of CaLu2O4, which is a measured one from the Crystallography Open Database"}, "values": {"band_gap_eV": 5.44, "band_gap_with_spin_orbit_eV": 5.26, "gap_type": "direct", "valence_top_at": "Γ", "conduction_bottom_at": "Γ", "bowing_at_this_x_eV": 1.4, "bowing_with_spin_orbit_eV": 1.58, "end_members_gaps_in_this_structure_eV": {"CaLu2O4": 5.35, "CaAl2O4": 6.75}, "mixing_energy_meV_per_atom": 52.6, "interaction_parameter_eV_per_shared_site": 0.982, "formation_energy_eV_per_atom": -3.505, "density_g_per_cm3": 7.35, "volume_Å3_per_atom": 12.26, "volume_above_vegards_law_percent": 1.1, "mean_nearest_neighbour_distances_Å": {"Lu–O": 2.22, "Al–O": 2.02}}, "ground_state": {"method": "r²SCAN", "program": "dft", "energy_above_hull_meV_per_atom": 86}, "notes_on_the_results": {"notes": ["The gap with spin–orbit coupling is HSE06's, less the 0.18 eV that the coupling takes from r²SCAN's gap in this cell.", "Among measured and predicted phases the hull is of Lu2O3 (Ia-3), Ca2Al2O5 (Ima2) and CaO (Fm-3m), and lies 33 meV per atom below the end members in this structure, from which the mixing energy is taken.", "The structure is the supercell's average, in CaLu2O4's symmetry, and the atoms lie up to 0.39 Å from its sites. A learned potential took the relaxation's first steps, and DFT finished it."]}, "run_times": {"this_property": ["r²SCAN single point, 3 runs (28 atoms): from 20 s to 33 s (both of those: 24 k-points, spin-polarised) on 4 vCPUs, summing to 81 s.", "r²SCAN relaxation, 2 runs (28 atoms): 21 s (24 k-points, 5 steps) and 49 s (20 k-points, 7 steps) on 4 vCPUs (Intel Xeon).", "r²SCAN single point with band energies, 2 runs (28 atoms, 24 k-points): 16 s (bands at 4 k-points) and 42 s (bands at 70 k-points) on 4 vCPUs (Intel Xeon 6975P-C).", "The learned potential PET-MAD, first guess at the structure, which DFT may not use (28 atoms): 15 s on 4 vCPUs (AMD EPYC).", "r²SCAN single point, 4 runs (28 atoms): from 11 s (32 k-points) to 23 s (40 k-points, spin-polarised) on 4 vCPUs (AMD EPYC), summing to 71 s.", "r²SCAN single point (28 atoms, 162 k-points): 7 s on 16 vCPUs (AMD EPYC).", "r²SCAN relaxation, 2 runs (5 steps): 7 s (28 atoms, 40 k-points) and 80 s (112 atoms, 2×2×2 k-mesh) on 16 vCPUs (AMD EPYC).", "r²SCAN relaxation, 2 runs (28 atoms): 14 s (24 k-points, 2 steps) and 18 s (32 k-points, 6 steps) on 4 vCPUs (AMD EPYC).", "r²SCAN single point with band energies, 2 runs: 10 s (28 atoms, 40 k-points, bands at 78 k-points) and 30 s (112 atoms, 1 k-point, bands at 1 k-point) on 16 vCPUs (AMD EPYC).", "r²SCAN single point with band energies, 3 runs (28 atoms): from 9 s to 14 s (both of those: 4 k-points, bands at 1 k-point) on 4 vCPUs (AMD EPYC), summing to 34 s.", "The learned potential PET-MAD, relaxations of the shaken end members, with the choice of their supercell (112 atoms): 57 s on 4 vCPUs (AMD EPYC).", "HSE06 single point with band energies, 4 runs (28 atoms, bands at 1 k-point): from 14 s to 34 s (both of those: 4 k-points) on 16 vCPUs (AMD EPYC), summing to 88 s.", "icet and the learned potential PET-MAD, search for a special quasirandom structure, and its relaxation to start DFT from (112 atoms): 1.9 min on 4 vCPUs (AMD EPYC).", "r²SCAN+SOC single point with band energies, 2 runs (28 atoms, 4 k-points, bands at 1 k-point): 20 to 37 s each on 4 vCPUs (AMD EPYC).", "r²SCAN+SOC single point with band energies (112 atoms, 1 k-point, bands at 1 k-point): 79 s on 16 vCPUs (AMD EPYC).", "HSE06 single point with unfolded bands (112 atoms, 1 k-point, bands at 1 k-point): 22 min on 16 vCPUs (AMD EPYC).", "Together these used 7.9 vCPU-hours.", "Its runs, timed or not, include those on its pure end members."]}}